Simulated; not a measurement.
{"formula": "PtBi", "space_group": "P6_3/mmc", "property": "surface energy and work function", "of": {"face": "(1 0 -1 0)", "termination": "Bi, with 2 Pt at 1.27 Å beneath it as cut"}, "method": {"name": "r²SCAN on a slab", "program": "dft", "known_error": "In our r²SCAN tests, work functions were 0.2 eV too low on average and up to 0.7 (37 faces of 16 crystals), and five elements' mean surface energies within 21% of measurement; compounds' are untested."}, "notes": ["The surface stress is rough: in our test on one face of a metal, it went from 0.8 to 1.9 N/m with the mesh and the thickness.", "The cut breaks 16.5 Pt–Bi (2.88 Å) bonds per nm², for the two new faces together.", "The slab is bare and stoichiometric. A learned potential (PET-OMat) chose its cut and starting positions, from which r²SCAN relaxed it. A reconstruction may have been missed, and no other thickness was tried.", "The values leave out spin–orbit coupling."], "caution": "The crystal's structure or ground state is in some doubt; see the notes after the results.", "values": {"surface_energy_J_per_m2": 0.64, "work_function_eV": 4.16, "tensile_surface_stress_averaged_over_directions_N_per_m": 1.2, "outer_atoms_move_out_from_slab_middle_A": {"Bi": -0.18}}, "structure": {"cell": {"a": 4.381, "c": 5.539}, "sites": [["Pt", "2a", 0, 0, 0], ["Bi", "2c", "1/3", "2/3", 0.25]], "relaxed_in": "r²SCAN", "starting_structure": "a measured one from the Crystallography Open Database", "slab": {"atoms": 16, "thickness_A": 15.2, "surface_cell": {"a": 4.38, "b": 5.54, "gamma": 90.0}}}, "ground_state": {"method": "r²SCAN", "program": "dft", "energy_above_hull_meV_per_atom": 0, "magnetic_order": "none"}, "notes_on_the_results": {"notes": ["The remaining notes are on the crystal's structure and ground state.", "Learned potentials relaxed some other structures of this formula and put them higher, and DFT didn't calculate them, so one may still be lower."]}, "run_times": {"this_property": ["The learned potential PET-OMat, first guess at the structure, which DFT may not use (4 atoms): 9 s on 4 vCPUs (AMD EPYC).", "The learned potential PET-OMat, screening and relaxations of candidate slabs, 3 runs (at most 112 atoms): from 28 s (1 face) to 83 s (13 faces) on 16 vCPUs, summing to 2.4 min.", "r²SCAN relaxation in a fixed cell, 4 runs (cell with vacuum): from 16 s (12 atoms, 81 k-points, 5 steps) to 75 s (24 atoms, 45 k-points, 5 steps) on 16 vCPUs (AMD EPYC), summing to 2.5 min.", "r²SCAN single point, 4 runs: from 14 s (8 atoms, 1,248 k-points) to 1.8 min (24 atoms, 104 k-points, cell with vacuum) on 16 vCPUs (AMD EPYC), summing to 3.1 min.", "r²SCAN single point, 4 runs: from 18 s (4 atoms, 2,028 k-points) to 49 s (4 atoms, 2,400 k-points) on 4 vCPUs (AMD EPYC), summing to 2.2 min.", "Together these used 2.3 vCPU-hours.", "These runs were for 4 cuts of its faces together."]}}